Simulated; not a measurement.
{"formula": "SnV3O8", "space_group": "P1", "property": "magnetic ground state among collinear orders", "method": {"name": "r²SCAN+U (U = 1 eV on V)", "program": "dft", "known_error": "On oxides and halides with a U in our tests, it told rightly whether a magnet has a net moment or is an antiferromagnet in 158 of 184, missed measured ordered moments by 0.3 μB on average, and gave an order to 10 of 11 that really have none. Its competing phases and elements may have used any of our builds. Put on one zero, their energies agreed within 0.13 meV per atom in nine of ten, but about one magnetic run in fifty ended in another state."}, "notes": ["The moments are spins alone, and a site's is that within a sphere whose radius is about 0.4 of its atom's shortest bond.", "A label such as V1 counts that element's sites, in the structure's order.", "The values with spin–orbit coupling rest on a further run, with no atom moved and the spins started along c. All the others leave it out.", "A U can give moments to a compound with one d electron that really has none, as it does the metal SrVO₃, and VO₂, whose ions really pair.", "With a U, an order of the d orbitals can distort a crystal far more than it really does."], "caution": "Some of these results are doubtful; see the notes after them.", "structure": {"cell": {"a": 4.534, "b": 4.988, "c": 5.494, "alpha": 89.26, "beta": 89.34, "gamma": 89.15}, "sites": [["Sn", "1a", 0, 0, 0], ["V", "1a", 0.021, 0.5216, 0.346], ["V", "1a", 0.5043, 0.0197, 0.5032], ["V", "1a", 0.5152, 0.4917, 0.8309], ["O", "1a", 0.2299, 0.6506, 0.0481], ["O", "1a", 0.2344, 0.1705, 0.297], ["O", "1a", 0.2639, 0.6719, 0.5398], ["O", "1a", 0.2798, 0.1882, 0.7733], ["O", "1a", 0.7086, 0.8364, 0.7685], ["O", "1a", 0.7274, 0.3363, 0.5408], ["O", "1a", 0.7616, 0.3553, 0.0416], ["O", "1a", 0.7722, 0.8322, 0.2907]], "relaxed_in": "r²SCAN+U (U = 1 eV on V)", "starting_structure": "a calculated one from the Alexandria database"}, "values": {"magnetic_order": "ferromagnetic", "kind_of_order_is_decided_in_this_method": true, "net_moment_μB_per_formula_unit": 3.0, "magnetisation_T": 0.28, "site_moments_μB": {"V1": 0.81, "V2": 0.85, "V3": 0.77, "O8": -0.03, "O2": -0.06, "O7": -0.06, "O6": -0.05, "O3": -0.09}, "with_spin_orbit": {"sizes_of_spin_moments_μB": {"V": 0.81}, "net_spin_moment_μB_per_formula_unit": 3.0}, "without_it_on_the_same_k_points": {"sizes_of_spin_moments_μB": {"V": 0.81}, "net_spin_moment_μB_per_formula_unit": 3.0}, "list_of_orders": [{"order": "parallel spins", "energy_meV_per_magnetic_atom": 0}, {"order": "spins opposed in none of the V2–V3 pairs at 2.98 Å, none at 3.17 Å, none of the V1–V2 pairs at 3.41 Å, none at 3.46 Å, none at 3.50 Å and all of the V1–V3 pairs at 3.59 Å", "energy_meV_per_magnetic_atom": 4.9}, {"order": "spins opposed in all of the V2–V3 pairs at 2.98 Å, all at 3.17 Å, none of the V1–V2 pairs at 3.41 Å, none at 3.46 Å, none at 3.50 Å and none of the V1–V3 pairs at 3.59 Å", "energy_meV_per_magnetic_atom": 11.0}]}, "ground_state": {"method": "r²SCAN+U", "program": "dft", "energy_above_hull_meV_per_atom": 32}, "notes_on_the_results": {"notes": ["By their coarse meshes of k-points, the list's energies can be several meV off.", "The crystal's relaxation began in space group P2 with 12 atoms in the primitive cell, and didn't keep that symmetry.", "This is the lowest state found from 34 collinear starts. The list's distances and energies, per V, are from rougher runs with fewer k-points, on the structure relaxed from parallel spins. With the two compared states relaxed and with the full k-points, the best other state lies 4.9 meV per V higher. The list leaves out further states, from +11.9 up.", "The electrons with a U may settle in several states, and this is the lowest that a search found in this cell. The orbitals with a U have less symmetry than the starting structure, and the atoms were free to follow."]}}